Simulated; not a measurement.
{"property": "binding energies and charge levels of a defect pair", "host": "monoclinic HfO₂", "formula": "HfO2", "space_group": "P2_1/c", "defect": "C on a site of O next to N on a site of O", "symbol": "C_O–N_O", "method": "The defects' values and the gaps are calculated by DFT, and not measured. The main ones are the hybrid HSE06's, with PBE0's and r²SCAN's beside them where those were obtained. The program is the DFT code, a plane-wave PAW code, at 420 eV, with one mean-value k-point in each supercell. In every functional the cell is held at r²SCAN's lattice, and the host's sites and the distances between them are r²SCAN's. At each charge r²SCAN relaxed many starts in the small cell (sites, bonds made or broken, spins and random moves), and the best of those in the main cell. HSE06 then relaxed the best few at the charges that might be stable, with further starts where a carrier might settle on one atom. PBE0, whose gap is wider, relaxed HSE06's lowest states again. Charged cells have Kumagai and Oba's correction (Phys. Rev. B 89, 195205), by our own code, with the static permittivity. Band edges are the perfect crystal's in the same functional, a hybrid's from a coarse mesh plus r²SCAN's change to a fine one, and they aren't shifted to the measured gap. As a check of the size, r²SCAN's lowest structures were relaxed again in the large cell. There is no spin–orbit coupling, dispersion term or vibrational energy. Each run's spin is collinear and fixed. Open shells with no net spin were tried only on dangling bonds in a covalent crystal, or where some moments had turned over by themselves. Holes on separate anions were mostly tried only with parallel spins, so their net spin is undecided.", "known_error": "Against 60 measured levels of pairs, most of them in Si and none a deep one in an oxide, this method's HSE06 missed by 0.09 eV on average and by at most 0.42, so close levels or spins may be in the wrong order, and 14 of the 60 came out metastable or at or beyond a band's edge. Against 18 measured binding energies HSE06 missed by 0.21 eV on average and by at most 0.74, nearly always binding too strongly. Other functionals' values weren't checked against measurements. Levels in wide-gap oxides and nitrides are probably less sure, since they move with the share of exact exchange. The large cell moved about 95% of r²SCAN's levels and bindings by 0.09 eV or less, though it tends to move a layered host's further. Searching 61 defects again, with three times the random moves, found a lower state in HSE06 for 5 of them, by 0.2 to 0.5 eV, and at 7 of 183 stable charges.", "definitions": "The two parts are nearest neighbours of their kinds of site, and an interstitial lies beside its partner or on an atom beside it. A binding energy is the separate parts' energy less the pair's, so it's positive where they attract. At a fixed charge the parts share it in the cheapest way that their counted states allow, which may leave a hole (h⁺) or an electron (e⁻) to the crystal. At a given Fermi level each has its own stable charge, and electrons come and go at that level. A neutral defect is the lowest of its neutral state and its charged ones with their carriers given to the crystal, at the band's edge or self-trapped. Each charge has the lowest sites, shape and spin that were found for it, so a level may join states on unlike sites. Levels are thermodynamic. Stable charges, structures and unlabelled values are HSE06's. A level at or just beyond an edge is of a localised state, and may lie inside the real gap, above all where HSE06's is too narrow. Another functional's values are for the same charges, from its own valence band, and may lie outside its own gap. They're left out where no such state was obtained in it, or its lowest isn't counted. A state isn't counted if a carrier has over 30% of its weight spread on the far half of the atoms, so shallow, hydrogen-like levels are missing, and such a donor or acceptor shows as charged across the gap. Nor is one in which the host breaks down at an extreme charge, by joining its anions with more holes than the parts bring or by further atoms leaving their sites, though most that have a milder charge's shape do count, as do most pairs with v_O at +2. Such states weren't searched in full. A state's energy is its cell's less the perfect cell's, with its electrons exchanged at the valence band's top and no reservoir for its atoms. Its nearest atoms are in Å from its middle. An atom's moment is the spin in its share of the cell, which can be a neighbour's dangling bond's. A small v is a vacancy.", "notes_with_values_in_HSE06_unless_they_name_another_method": ["Some of these results are doubtful; see the notes after them."], "band_gap_eV": {"HSE06": 5.69, "PBE0": 6.45, "r2SCAN": 4.59}, "binding_energies": {"at_fixed_charge": [{"reaction": "C_O(+6) + N_O(+1) → C_O–N_O(+7)", "binding_eV": {"HSE06": 0.34, "PBE0": 0.34, "r2SCAN": 0.35, "r2SCAN_in_the_large_cell": 0.33}}, {"reaction": "C_O(+6) + N_O(-1) → C_O–N_O(+5)", "binding_eV": {"HSE06": 3.21, "PBE0": 3.23, "r2SCAN": 3.19, "r2SCAN_in_the_large_cell": 3.22}}, {"reaction": "C_O(+4) + N_O(-1) → C_O–N_O(+3)", "binding_eV": {"HSE06": 3.02, "PBE0": 3.05, "r2SCAN": 3.24, "r2SCAN_in_the_large_cell": 3.22}}, {"reaction": "C_O(+3) + N_O(-1) → C_O–N_O(+2)", "binding_eV": {"HSE06": 2.77, "PBE0": 2.79, "r2SCAN": 2.88, "r2SCAN_in_the_large_cell": 2.9}}, {"reaction": "C_O(+2) + N_O(-1) → C_O–N_O(+1)", "binding_eV": {"HSE06": 2.52, "PBE0": 2.53, "r2SCAN": 2.52, "r2SCAN_in_the_large_cell": 2.52}}, {"reaction": "C_O(-2) + N_O(-1) → C_O–N_O(-3)", "binding_eV": {"HSE06": -0.54, "PBE0": -0.54, "r2SCAN": -0.52, "r2SCAN_in_the_large_cell": -0.53}}], "by_fermi_level_in_HSE06": [{"fermi_level": "the host's own trapped hole's", "reaction": "C_O(+6) + N_O(+6) + 5 e⁻ → C_O–N_O(+7)", "binding_eV": {"HSE06": -4.22}}, {"fermi_level": "mid-gap", "reaction": "C_O(+3) + N_O(-1) → C_O–N_O(+3) + e⁻", "binding_eV": {"HSE06": 2.8}}, {"fermi_level": "the conduction band's bottom", "reaction": "C_O(-2) + N_O(-1) → C_O–N_O(-3)", "binding_eV": {"HSE06": -0.54}}], "between_neutral_defects_in_HSE06": {"binding_eV": {"HSE06": 3.05}, "with_their_carriers_in_the_crystal": []}, "further_apart_in_r2SCAN": {"charge": -3, "about": "Some pairings beyond nearest neighbours, on the nearest pair's kinds of site, each relaxed once at its spin, with no search. A negative energy means that it's bound more strongly.", "pairings": [{"sites_apart_Å": 3.64, "energy_above_the_nearest_pair_eV": {"r2SCAN": -0.12}}, {"sites_apart_Å": 3.64, "energy_above_the_nearest_pair_eV": {"r2SCAN": -0.1}}, {"sites_apart_Å": 3.84, "energy_above_the_nearest_pair_eV": {"r2SCAN": -0.15}}, {"sites_apart_Å": 3.84, "energy_above_the_nearest_pair_eV": {"r2SCAN": -0.13}}]}}, "stable_charges_in_HSE06": [7, 5, 3, 2, 1, -3], "charge_transition_levels": [{"transition": "(+7/+5)", "above_valence_band_eV": {"HSE06": 0.23, "PBE0": 0.61, "r2SCAN": -0.57, "r2SCAN_in_the_large_cell": -0.59}, "below_conduction_band_in_HSE06_eV": 5.46}, {"transition": "(+5/+3)", "above_valence_band_eV": {"HSE06": 2.16, "PBE0": 2.53, "r2SCAN": 1.23, "r2SCAN_in_the_large_cell": 1.26}, "below_conduction_band_in_HSE06_eV": 3.53}, {"transition": "(+3/+2)", "above_valence_band_eV": {"HSE06": 2.87, "PBE0": 3.25, "r2SCAN": 2.1, "r2SCAN_in_the_large_cell": 2.08}, "below_conduction_band_in_HSE06_eV": 2.82}, {"transition": "(+2/+1)", "above_valence_band_eV": {"HSE06": 3.2, "PBE0": 3.59, "r2SCAN": 2.48, "r2SCAN_in_the_large_cell": 2.48}, "below_conduction_band_in_HSE06_eV": 2.49}, {"transition": "(+1/-3)", "above_valence_band_eV": {"HSE06": 3.69, "PBE0": 4.08, "r2SCAN": 2.9, "r2SCAN_in_the_large_cell": 2.91}, "below_conduction_band_in_HSE06_eV": 2.0}], "levels_of_metastable_charges_between": [{"transition": "(+7/+6)", "above_valence_band_eV": {"HSE06": 0.96, "r2SCAN": -0.17}, "below_conduction_band_in_HSE06_eV": 4.72}, {"transition": "(+5/+4)", "above_valence_band_eV": {"HSE06": 3.29, "r2SCAN": 2.32}, "below_conduction_band_in_HSE06_eV": 2.39}, {"transition": "(+4/+3)", "above_valence_band_eV": {"HSE06": 1.02, "r2SCAN": 0.15}, "below_conduction_band_in_HSE06_eV": 4.66}, {"transition": "(+1/0)", "above_valence_band_eV": {"HSE06": 3.75, "r2SCAN": 2.99}, "below_conduction_band_in_HSE06_eV": 1.94}, {"transition": "(0/-1)", "above_valence_band_eV": {"HSE06": 3.64, "r2SCAN": 2.89}, "below_conduction_band_in_HSE06_eV": 2.05}, {"transition": "(-1/-2)", "above_valence_band_eV": {"HSE06": 4.07, "r2SCAN": 3.13}, "below_conduction_band_in_HSE06_eV": 1.61}, {"transition": "(-2/-3)", "above_valence_band_eV": {"HSE06": 3.29, "r2SCAN": 2.58}, "below_conduction_band_in_HSE06_eV": 2.39}], "parts_alone": {"C_O": {"stable_charges_in_HSE06": [6, 4, 3, 1, -2], "charge_transition_levels": [{"transition": "(+6/+4)", "above_valence_band_eV": {"HSE06": 2.06, "PBE0": 2.44, "r2SCAN": 1.26, "r2SCAN_in_the_large_cell": 1.26}, "below_conduction_band_in_HSE06_eV": 3.62}, {"transition": "(+4/+3)", "above_valence_band_eV": {"HSE06": 2.62, "PBE0": 3.0, "r2SCAN": 1.74, "r2SCAN_in_the_large_cell": 1.76}, "below_conduction_band_in_HSE06_eV": 3.07}, {"transition": "(+3/+1)", "above_valence_band_eV": {"HSE06": 2.87, "PBE0": 3.25, "r2SCAN": 2.06, "r2SCAN_in_the_large_cell": 2.05}, "below_conduction_band_in_HSE06_eV": 2.82}, {"transition": "(+1/-2)", "above_valence_band_eV": {"HSE06": 2.97, "PBE0": 3.36, "r2SCAN": 2.19, "r2SCAN_in_the_large_cell": 2.2}, "below_conduction_band_in_HSE06_eV": 2.72}], "levels_of_metastable_charges_between": [{"transition": "(+6/+5)", "above_valence_band_eV": {"HSE06": 2.76, "r2SCAN": 1.94}, "below_conduction_band_in_HSE06_eV": 2.93}, {"transition": "(+5/+4)", "above_valence_band_eV": {"HSE06": 1.36, "r2SCAN": 0.58}, "below_conduction_band_in_HSE06_eV": 4.32}, {"transition": "(+3/+2)", "above_valence_band_eV": {"HSE06": 2.95, "PBE0": 3.33, "r2SCAN": 2.12, "r2SCAN_in_the_large_cell": 2.11}, "below_conduction_band_in_HSE06_eV": 2.74}, {"transition": "(+2/+1)", "above_valence_band_eV": {"HSE06": 2.79, "PBE0": 3.17, "r2SCAN": 1.99, "r2SCAN_in_the_large_cell": 1.99}, "below_conduction_band_in_HSE06_eV": 2.9}, {"transition": "(+1/0)", "above_valence_band_eV": {"HSE06": 3.08, "PBE0": 3.48, "r2SCAN": 2.31, "r2SCAN_in_the_large_cell": 2.32}, "below_conduction_band_in_HSE06_eV": 2.61}, {"transition": "(0/-1)", "above_valence_band_eV": {"HSE06": 2.87, "PBE0": 3.24, "r2SCAN": 1.99, "r2SCAN_in_the_large_cell": 2.0}, "below_conduction_band_in_HSE06_eV": 2.82}, {"transition": "(-1/-2)", "above_valence_band_eV": {"HSE06": 2.96, "PBE0": 3.36, "r2SCAN": 2.26, "r2SCAN_in_the_large_cell": 2.28}, "below_conduction_band_in_HSE06_eV": 2.73}]}, "N_O": {"stable_charges_in_HSE06": [6, 5, 4, 2, -1], "charge_transition_levels": [{"transition": "(+6/+5)", "above_valence_band_eV": {"HSE06": 0.22, "PBE0": 0.6, "r2SCAN": -0.72, "r2SCAN_in_the_large_cell": -0.7}, "below_conduction_band_in_HSE06_eV": 5.47}, {"transition": "(+5/+4)", "above_valence_band_eV": {"HSE06": 0.53, "PBE0": 0.91, "r2SCAN": -0.15, "r2SCAN_in_the_large_cell": -0.15}, "below_conduction_band_in_HSE06_eV": 5.15}, {"transition": "(+4/+2)", "above_valence_band_eV": {"HSE06": 1.26, "PBE0": 1.64, "r2SCAN": 0.43, "r2SCAN_in_the_large_cell": 0.42}, "below_conduction_band_in_HSE06_eV": 4.43}, {"transition": "(+2/-1)", "above_valence_band_eV": {"HSE06": 1.71, "PBE0": 2.1, "r2SCAN": 0.93, "r2SCAN_in_the_large_cell": 0.94}, "below_conduction_band_in_HSE06_eV": 3.97}], "levels_of_metastable_charges_between": [{"transition": "(+4/+3)", "above_valence_band_eV": {"HSE06": 1.31, "PBE0": 1.7, "r2SCAN": 0.51, "r2SCAN_in_the_large_cell": 0.51}, "below_conduction_band_in_HSE06_eV": 4.37}, {"transition": "(+3/+2)", "above_valence_band_eV": {"HSE06": 1.21, "PBE0": 1.58, "r2SCAN": 0.35, "r2SCAN_in_the_large_cell": 0.33}, "below_conduction_band_in_HSE06_eV": 4.48}, {"transition": "(+2/+1)", "above_valence_band_eV": {"HSE06": 1.81, "PBE0": 2.2, "r2SCAN": 1.09, "r2SCAN_in_the_large_cell": 1.09}, "below_conduction_band_in_HSE06_eV": 3.87}, {"transition": "(+1/0)", "above_valence_band_eV": {"HSE06": 1.75, "PBE0": 2.12, "r2SCAN": 0.8, "r2SCAN_in_the_large_cell": 0.82}, "below_conduction_band_in_HSE06_eV": 3.94}, {"transition": "(0/-1)", "above_valence_band_eV": {"HSE06": 1.58, "PBE0": 1.98, "r2SCAN": 0.89, "r2SCAN_in_the_large_cell": 0.9}, "below_conduction_band_in_HSE06_eV": 4.11}]}}, "states": [{"method": "HSE06", "charge": 7, "stable_for_fermi_levels_eV": [0.0, 0.23], "net_spin_μB": 0, "structure": "One C lies between the sites, with 2 O at 1.27 to 1.28 Å, 1 N at 1.34 Å and 2 Hf at 2.53 to 2.76 Å. One N lies 0.94 Å from a 3-fold site of O, with 1 C at 1.34 Å, 1 O at 1.42 Å and 2 Hf at 2.22 to 2.54 Å. A 3-fold site of O is empty, 3.77 Å from the C and 2.56 Å from the N. Those two atoms are 1.34 Å apart. Of the host's other atoms, these have drawn together: Hf–O from 3.57 to 2.75 Å. Of the host's other atoms, these have drawn apart: O–Hf from 2.04 to 3.21 Å.", "energy_eV": {"HSE06": 491.788}, "of_which_Kumagai_Oba_correction_eV": 4.327, "nearest_atoms": ["C -0.36 -0.47 1.58", "N -0.18 0.22 0.44", "O -0.72 -1.69 1.65", "O -0.26 0.17 2.68", "O -0.11 -0.66 -0.66", "Hf 1.85 -0.51 -0.08", "Hf -1.40 -0.85 -2.42", "Hf 1.86 1.96 -2.87", "O 2.72 0.81 -1.27", "O 0.89 0.95 -4.43", "Hf -2.41 -0.83 3.02", "Hf -1.75 2.21 0.28", "O 0.01 -2.16 -2.95", "O -2.76 0.61 1.52", "O -2.27 0.73 -1.12", "O -0.02 2.69 -2.92", "O 2.00 -1.91 1.33", "O 2.42 0.71 1.50", "O 2.39 -1.95 -1.38", "Hf 1.00 1.99 2.53", "O -1.88 0.62 -3.73"], "next_state_found": {"method": "HSE06", "higher_by_eV": {"HSE06": 0.28}, "net_spin_μB": 0, "structure": "One O lies between the sites, with 1 N at 1.43 Å, 2 Hf at 2.01 to 2.28 Å, 1 C at 2.27 Å and 2 O at 2.52 to 2.55 Å. One O lies between the sites, with 1 C at 1.26 Å, 2 Hf at 2.13 to 2.62 Å, 4 O at 2.22 to 2.68 Å and 1 N at 2.28 Å. One C lies between the sites, with 2 O at 1.26 to 1.28 Å, 1 N at 1.35 Å and 1 Hf at 2.51 Å. One N lies 0.61 Å from a 3-fold site of O, with 1 C at 1.35 Å, 1 O at 1.43 Å and 3 Hf at 2.31 to 2.83 Å. A 3-fold site of O is empty, 1.90 Å from the O, 1.16 Å from the O and 1.90 Å from the C. A 3-fold site of O is empty, 4.18 Å from the O, 1.74 Å from the O and 2.31 Å from the C. A 3-fold site of O is empty, 1.05 Å from the O, 3.38 Å from the O and 3.31 Å from the C."}}, {"method": "HSE06", "charge": 6, "stable_for_fermi_levels_eV": null, "net_spin_μB": 1, "structure": "One O lies between the sites, with 1 C at 1.28 Å, 2 Hf at 2.15 to 2.61 Å, 5 O at 2.24 to 2.75 Å and 1 N at 2.26 Å. One C lies between the sites, with 2 O at 1.28 to 1.30 Å, 1 N at 1.31 Å and 1 Hf at 2.48 Å. One N lies 0.33 Å from a 3-fold site of O, with 1 C at 1.31 Å, 6 O at 2.22 to 2.77 Å and 3 Hf at 2.28 to 2.51 Å. A 3-fold site of O is empty, 1.04 Å from the O, 2.01 Å from the C and 2.51 Å from the N. A 3-fold site of O is empty, 1.91 Å from the O, 2.37 Å from the C and 3.68 Å from the N. The two empty sites are 2.83 Å apart. Its largest moments, in μB, are 0.63 on N and 0.19 on O.", "energy_eV": {"HSE06": 492.753}, "of_which_Kumagai_Oba_correction_eV": 3.27}, {"method": "HSE06", "charge": 5, "stable_for_fermi_levels_eV": [0.23, 2.16], "net_spin_μB": 0, "structure": "One O lies between the sites, with 1 C at 1.31 Å, 2 Hf at 2.10 to 2.73 Å, 2 O at 2.24 to 2.58 Å and 1 N at 2.27 Å. One C lies between the sites, with 1 N at 1.27 Å, 2 O at 1.31 to 1.34 Å and 2 Hf at 2.43 to 2.85 Å. One N lies 0.30 Å from a 3-fold site of O, with 1 C at 1.27 Å, 3 Hf at 2.20 to 2.36 Å and 5 O at 2.26 to 2.80 Å. A 3-fold site of O is empty, 1.13 Å from the O, 2.10 Å from the C and 2.57 Å from the N. A 3-fold site of O is empty, 1.86 Å from the O, 2.44 Å from the C and 3.71 Å from the N. The two empty sites are 2.83 Å apart.", "energy_eV": {"HSE06": 492.241}, "of_which_Kumagai_Oba_correction_eV": 2.277, "nearest_atoms": ["O -0.02 -0.17 0.46", "C 0.08 0.38 -0.72", "N 0.01 -0.28 -1.81", "O 0.47 1.66 -0.73", "Hf -1.86 0.26 1.36", "O 2.20 1.74 2.30", "Hf 1.55 -2.37 0.84", "Hf -1.18 -2.09 -1.44", "Hf 1.00 0.57 3.54", "Hf 1.55 3.04 0.77", "Hf -0.62 0.31 -3.97", "Hf 2.16 0.69 -1.94", "O 0.61 -2.88 -0.97", "O -2.54 -0.87 -0.31", "O -0.73 -0.40 2.94", "O -2.14 -0.89 -2.99", "O 0.19 -3.68 1.56", "O 1.10 1.43 -3.55", "O -0.29 3.76 0.54", "O -2.19 1.71 -0.12", "O -0.22 2.11 4.06", "O 2.54 -0.77 -0.41", "O 2.03 -0.90 2.23", "O -1.70 1.82 -2.74", "O -2.14 -3.47 -0.17"], "next_state_found": {"method": "HSE06", "higher_by_eV": {"HSE06": 0.08}, "net_spin_μB": 0, "structure": "One C lies between the sites, with 1 N at 1.28 Å, 2 O at 1.32 Å and 3 Hf at 2.50 to 2.79 Å. One N lies 0.69 Å from a 3-fold site of O, with 1 C at 1.28 Å, 3 Hf at 2.14 to 2.47 Å and 4 O at 2.25 to 2.72 Å. A 3-fold site of O is empty, 2.46 Å from the C and 2.31 Å from the N. Those two atoms are 1.28 Å apart."}}, {"method": "HSE06", "charge": 4, "stable_for_fermi_levels_eV": null, "net_spin_μB": 1, "structure": "One N lies 0.51 Å from a 3-fold site of O, with 1 C at 1.24 Å, 3 Hf at 2.21 to 2.62 Å and 6 O at 2.27 to 2.82 Å. One C lies between the sites, with 1 N at 1.24 Å, 1 O at 1.31 Å and 2 Hf at 2.50 to 2.64 Å. A 3-fold site of O is empty, 2.36 Å from the N and 2.40 Å from the C. Those two atoms are 1.24 Å apart. Its largest moments, in μB, are 0.49 on C and 0.18 on N.", "energy_eV": {"HSE06": 495.534}, "of_which_Kumagai_Oba_correction_eV": 1.505}, {"method": "HSE06", "charge": 3, "stable_for_fermi_levels_eV": [2.16, 2.87], "net_spin_μB": 0, "structure": "One C lies between the sites, with 1 N at 1.17 Å, 6 O at 2.42 to 3.04 Å and 4 Hf at 2.42 to 3.02 Å. One N lies 0.88 Å from a 3-fold site of O, with 1 C at 1.17 Å, 3 Hf at 2.33 to 2.78 Å and 7 O at 2.55 to 2.98 Å. A 3-fold site of O is empty, 1.14 Å from the C and 2.18 Å from the N. Those two atoms are 1.17 Å apart.", "energy_eV": {"HSE06": 496.558}, "of_which_Kumagai_Oba_correction_eV": 0.854, "nearest_atoms": ["C 0.24 0.08 -0.07", "N 0.21 -1.07 0.18", "Hf 1.44 2.16 0.18", "Hf -1.21 1.71 -2.13", "O -2.55 0.56 -0.94", "Hf -2.01 -0.60 0.73", "O 2.40 0.54 -1.04", "Hf 1.35 -3.22 0.05", "O 0.51 2.67 -1.64", "O 1.95 0.65 1.61", "O 0.60 -2.57 -1.84", "O -0.89 0.13 2.31", "O -0.02 0.14 -2.69", "O 2.18 -2.05 1.73", "O 0.07 3.45 0.90", "Hf 0.88 -0.86 2.87", "O -2.34 -2.00 -0.79", "O -2.24 3.18 -0.84", "O 2.86 -1.98 -0.84"], "next_state_found": {"method": "HSE06", "higher_by_eV": {"HSE06": 0.17}, "net_spin_μB": 0, "structure": "One N lies 0.64 Å from a 3-fold site of O, with 1 C at 1.17 Å, 3 Hf at 2.29 to 2.71 Å and 7 O at 2.57 to 2.91 Å. One C lies between the sites, with 1 N at 1.17 Å, 4 Hf at 2.44 to 2.80 Å and 6 O at 2.52 to 3.11 Å. A 3-fold site of O is empty, 2.30 Å from the N and 1.24 Å from the C. Those two atoms are 1.17 Å apart."}}, {"method": "HSE06", "charge": 2, "stable_for_fermi_levels_eV": [2.87, 3.2], "net_spin_μB": 1, "structure": "One C lies between the sites, with 1 N at 1.23 Å, 2 Hf at 2.26 to 2.37 Å and 4 O at 2.53 to 2.68 Å. One N lies 0.81 Å from a 3-fold site of O, with 1 C at 1.23 Å, 3 Hf at 2.25 to 2.63 Å and 4 O at 2.61 to 2.78 Å. A 3-fold site of O is empty, 1.03 Å from the C and 2.20 Å from the N. Those two atoms are 1.23 Å apart. Its largest moments, in μB, are 0.41 on C, 0.22 on N and 0.14 on Hf.", "energy_eV": {"HSE06": 499.425}, "of_which_Kumagai_Oba_correction_eV": 0.386, "nearest_atoms": ["C 0.15 0.11 -0.06", "N 0.27 -1.08 0.23", "Hf 1.45 2.09 0.11", "Hf -1.20 1.66 -2.16", "Hf -1.90 -0.61 0.59", "Hf 1.36 -3.17 0.02", "O -2.62 0.53 -1.04", "O 0.53 2.64 -1.70", "O 2.01 0.63 1.57", "O 2.48 0.51 -1.11", "O 0.62 -2.57 -1.88", "O -0.88 0.10 2.36", "Hf 0.90 -0.88 2.78", "O 2.27 -2.08 1.70", "O 0.00 0.11 -2.74", "O 0.10 3.43 0.84", "O -2.21 3.14 -0.88", "O -2.31 -2.03 -0.87"], "next_state_found": {"method": "HSE06", "higher_by_eV": {"HSE06": 0.14}, "net_spin_μB": 1, "structure": "One N lies 0.67 Å from a 3-fold site of O, with 1 C at 1.23 Å, 3 Hf at 2.24 to 2.32 Å and 4 O at 2.57 to 2.71 Å. One C lies between the sites, with 1 N at 1.23 Å, 2 Hf at 2.28 to 2.29 Å and 4 O at 2.50 to 2.93 Å. A 3-fold site of O is empty, 2.24 Å from the N and 1.07 Å from the C. Those two atoms are 1.23 Å apart. Its largest moments, in μB, are 0.37 on C, 0.27 on N and 0.13 on Hf."}}, {"method": "HSE06", "charge": 1, "stable_for_fermi_levels_eV": [3.2, 3.69], "net_spin_μB": 0, "structure": "One C lies between the sites, with 1 N at 1.28 Å, 4 Hf at 2.31 to 2.84 Å and 6 O at 2.54 to 2.95 Å. One N lies 0.78 Å from a 3-fold site of O, with 1 C at 1.28 Å, 3 Hf at 2.12 to 2.66 Å and 4 O at 2.67 to 2.73 Å. A 3-fold site of O is empty, 1.11 Å from the C and 2.16 Å from the N. Those two atoms are 1.28 Å apart.", "energy_eV": {"HSE06": 502.625}, "of_which_Kumagai_Oba_correction_eV": 0.107, "nearest_atoms": ["C 0.26 -0.15 -0.18", "N -0.21 1.03 -0.40", "Hf 1.12 -2.30 -0.20", "Hf -1.97 0.13 0.35", "Hf 0.69 -0.16 2.58", "Hf 1.22 2.80 -0.14", "O 2.08 -1.31 1.50", "O 0.39 -1.80 -2.11", "O -1.06 0.80 2.19", "O 1.79 1.36 1.35", "Hf -1.37 2.37 -2.38", "O -0.16 0.89 -3.06", "O 2.29 1.28 -1.35", "O -0.64 -3.37 -0.36", "O -0.47 -1.74 3.14", "O -2.82 1.26 -1.29", "Hf 1.55 -0.21 -2.71", "O 0.33 3.41 -1.95", "O 2.79 -1.31 -1.15", "O -2.48 -1.30 -1.10"], "next_state_found": {"method": "HSE06", "higher_by_eV": {"HSE06": 0.15}, "net_spin_μB": 0, "structure": "One C lies 0.93 Å from a 3-fold site of O, with 1 N at 1.31 Å, 3 Hf at 2.17 to 2.83 Å and 4 O at 2.57 to 2.70 Å. One N lies 0.77 Å from a 3-fold site of O, with 1 C at 1.31 Å, 3 Hf at 2.17 to 2.47 Å and 4 O at 2.65 to 2.73 Å. Those two atoms are 1.31 Å apart."}}, {"method": "HSE06", "charge": 0, "stable_for_fermi_levels_eV": null, "net_spin_μB": 1, "structure": "One C lies 0.52 Å from a 3-fold site of O, with 1 N at 1.46 Å, 3 Hf at 2.14 to 2.31 Å and 1 O at 2.69 Å. One N lies 0.62 Å from a 4-fold site of O, with 1 C at 1.46 Å, 4 Hf at 2.09 to 2.53 Å and 3 O at 2.67 to 2.70 Å. Those two atoms are 1.46 Å apart. Its largest moments, in μB, are 0.59 on C and 0.16 on N.", "energy_eV": {"HSE06": 506.376}, "of_which_Kumagai_Oba_correction_eV": 0}, {"method": "HSE06", "charge": -1, "stable_for_fermi_levels_eV": null, "net_spin_μB": 0, "structure": "One N lies 0.50 Å from a 3-fold site of O, with 1 C at 1.56 Å, 3 Hf at 2.11 to 2.15 Å and 2 O at 2.72 to 2.73 Å. One C lies 0.52 Å from a 4-fold site of O, with 1 N at 1.56 Å and 4 Hf at 2.08 to 2.32 Å. Those two atoms are 1.56 Å apart.", "energy_eV": {"HSE06": 510.012}, "of_which_Kumagai_Oba_correction_eV": 0.079}, {"method": "HSE06", "charge": -2, "stable_for_fermi_levels_eV": null, "net_spin_μB": 1, "structure": "One C lies on a 4-fold site of O, with 4 Hf at 2.13 to 2.28 Å, 1 N at 2.64 Å and 3 O at 2.69 to 2.72 Å. One N lies on a 4-fold site of O, with 4 Hf at 2.10 to 2.20 Å, 3 O at 2.59 to 2.72 Å and 1 C at 2.64 Å. Those two atoms are 2.64 Å apart. Its largest moments, in μB, are 0.65 on C.", "energy_eV": {"HSE06": 514.085}, "of_which_Kumagai_Oba_correction_eV": 0.358}, {"method": "HSE06", "charge": -3, "stable_for_fermi_levels_eV": [3.69, 5.69], "net_spin_μB": 0, "structure": "One C lies on a 4-fold site of O, with 4 Hf at 2.08 to 2.13 Å and 2 O at 2.65 to 2.68 Å. One N lies on a 4-fold site of O, with 4 Hf at 2.06 to 2.19 Å and 2 O at 2.61 Å. Those two atoms are 2.83 Å apart.", "energy_eV": {"HSE06": 517.38}, "of_which_Kumagai_Oba_correction_eV": 0.812, "nearest_atoms": ["C 0.26 1.39 0.07", "N -0.26 -1.39 -0.07", "Hf -0.87 -2.76 -1.47", "Hf 0.85 2.78 1.49", "Hf -1.24 0.24 1.01", "Hf 1.23 -0.17 -1.02", "Hf -0.84 2.36 -1.48", "Hf 0.85 -2.34 1.49", "O 0.27 -3.93 0.14", "O 2.16 -0.93 0.80", "O -2.20 0.95 -0.80", "O -0.68 -1.24 2.57", "O -0.30 4.00 -0.14", "O 0.69 1.26 -2.61", "O 0.16 -1.25 -2.76", "O -0.20 1.28 2.80", "O -2.64 -1.72 -1.82", "O 2.64 1.74 1.83"]}], "search": {"charges_tried": [-5, -4, -3, -2, -1, 0, 1, 2, 3, 4, 5, 6, 7, 8], "r2SCAN_relaxations_in_the_small_cell": 829, "r2SCAN_relaxations_in_the_main_cell": 80, "HSE06_relaxations": 43}, "host_crystal": {"lattice": "relaxed in r²SCAN", "primitive_cell_Å": ["5.1140 0.0000 -0.0063", "0.0000 5.1815 0.0000", "-0.8642 0.0000 5.2243"], "atoms_Å": ["Hf 0.8923 0.2168 1.5230", "Hf 3.3574 4.9648 3.6950", "Hf 3.7896 2.8075 1.0828", "Hf 0.4602 2.3740 4.1351", "O -0.1845 3.8465 2.7241", "O 4.4343 1.3350 2.4938", "O 4.0022 1.2557 5.1060", "O 0.2476 3.9258 0.1120", "O 1.6318 0.8613 3.4243", "O 2.6180 4.3202 1.7937", "O 2.1859 3.4521 4.4058", "O 2.0639 1.7294 0.8121"], "static_permittivity_in_r2SCAN_xx_yy_zz": [19.8, 18.3, 15.0], "supercells": {"small": {"atoms": 96, "nearest_image_Å": 10.6}, "main": {"atoms": 144, "nearest_image_Å": 12.4, "matrix": [[-1, 2, -1], [1, 2, 1], [2, -1, -1]], "k_point": [0.23, -0.23, -0.208]}, "large": {"atoms": 288, "nearest_image_Å": 15.9}}}, "notes_on_the_results": {"notes_with_values_in_HSE06_unless_they_name_another_method": ["C_O–N_O(+7) has a charge correction of 4.3 eV, so its energy is less sure.", "C_O–N_O(+7) fits a point charge poorly, so its correction may be off by 0.3 eV, by a rough estimate.", "C_O–N_O(+5) has more of the host's atoms off their sites than at -3, so its further carriers may be held by the rearranged host as much as by the defect.", "C_O(+6) has more of the host's atoms off their sites than at -2, so its further carriers may be held by the rearranged host as much as by the defect.", "C_O(+6) has a charge correction of 3.3 eV, so its energy is less sure.", "C_O(+6) fits a point charge poorly, so its correction may be off by 0.2 eV, by a rough estimate.", "C_O(+2) has another spin within 0.1 eV, so its spin is undecided.", "N_O(+6) has more of the host's atoms off their sites than at -1, so its further carriers may be held by the rearranged host as much as by the defect.", "N_O(+6) has a charge correction of 3.3 eV, so its energy is less sure.", "N_O(+6) fits a point charge poorly, so its correction may be off by 0.2 eV, by a rough estimate.", "N_O(+5) fits a point charge poorly, so its correction may be off by 0.2 eV, by a rough estimate.", "The search of C_O–N_O went no further than +8, its own limit, though its parts alone reach +12 in all, so near the valence band a level may be missing and the binding too weak.", "In HSE06 the host traps a hole by itself, 0.10 eV from the band's edge, so a further one that a defect holds no more than 0.05 eV deeper isn't counted."]}, "run_times": ["search of many r²SCAN relaxations, four at a time, in the small cell, 17 runs (96 atoms): 1,706 to 4,614 s each on 16 vCPUs (AMD EPYC).", "r²SCAN relaxation, in the main cell, 85 runs: 73 to 539 s each on 8 vCPUs (AMD EPYC, Intel Xeon).", "HSE06 band edges, in the primitive cell (12 atoms): 17 s on 32 vCPUs (AMD EPYC).", "r²SCAN band edges, in the primitive cell, 2 runs (12 atoms): 8 to 42 s each on 32 vCPUs (AMD EPYC).", "HSE06 relaxation, in the main cell, 44 runs: 7 to 36 s each on one H100.", "r²SCAN relaxation, in the large cell: 94 s on 32 vCPUs (AMD EPYC).", "r²SCAN relaxation, in the large cell, 7 runs: 7 to 11 s each on one H100.", "PBE0 relaxation, in the main cell, 8 runs: 7 to 11 s each on one H100.", "PBE0 band edges, in the primitive cell (12 atoms): 15 s on 32 vCPUs (AMD EPYC)."]}